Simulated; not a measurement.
{"material": "amorphous SiO₂/largely crystalline HfO₂ with an oxide layer of 75% Pb and 25% Sc", "family": "dipole layers between amorphous silica and largely crystalline hafnia", "design": {"dopant": "Sc", "codopant": "Pb", "share": 75}, "added_cations_1e14_per_cm2": {"Pb": 5.44, "Sc": 1.81}, "method": "Learned potentials made this structure. NEP89 quenched the two films, and PET-MAD relaxed them, and then, with every mass set to 25 u, melted the middle of the stack at 5000 K, held it at 3200 K for 4.5 ps, cooled it to 1400 K in 9 ps and then to 100 K, and relaxed it. r²SCAN at 500 eV (PAW, Γ point, dipole correction) then relaxed it for up to 12 steps, towards 0.12 eV/Å. Atoms tagged 0 stayed where the potentials put them, and those tagged 2 moved as one body. The undoped stacks' and crystalline oxides' values were calculated beforehand in the DFT code, with the same PAW files. A threshold shift is the vacuum step of a blank, which is the same stack with a layer of HfO₂, less this stack's.", "check_against_measurements": "This method missed its check: for six elements, differences between mean shifts were 0.32 V off, where 0.25 was allowed and predicting no change gives 0.44. That supports a large change's direction, and not its size. The other quantities are unchecked. No measured shift was compared for Pb. Measured with Sc alone, in other stacks: −0.05 V for a whole film of its oxide, with fixed charge taken out (Adachi et al., ECS Transactions 11(4), 157, 2007).", "limits": "There is no silicon channel, gate metal or fixed charge, and the layer was put at the interface by hand. The potentials have no explicit long-range electrostatics. PET-MAD's energies favour large dipoles more than r²SCAN's do, so it probably exaggerates differences between layers. The slab's free faces can set its gap. The melt's height is fixed by an assumed volume for each oxide, which the added thickness mostly repeats.", "note": "This is one small glass. Its step scatters from glass to glass by 0.6 to 1.2 V, depending on the layer, so only the mean of many is a prediction. A state's shares are as the DFT code divides it among the atoms, and another division would give other shares.", "zero_of_the_shifts": "The blank only adds HfO₂ to HfO₂, which should shift nothing, yet its vacuum step lies 0.26 ± 0.05 V from that of the stack with no layer, for an unknown cause. So the zero of these shifts is unsure by about that much, and those from the blank were mostly more negative than the measured ones.", "threshold_shift_of_all_cells_V": {"mean": -0.781, "standard_error": 0.069, "cells": 127, "mean_from_the_stack_with_no_layer": -0.507}, "r2SCAN": {"vacuum_step_hafnia_less_silica_eV": -1.374, "slab_gap_eV": 3.345, "highest_filled_state_shares": {"O": 0.91, "Si": 0.01, "Hf": 0.03, "Pb": 0.02, "Sc": 0.02}, "lowest_empty_state_shares": {"O": 0.38, "Si": 0.0, "Hf": 0.04, "Pb": 0.57, "Sc": 0.01}, "threshold_shift_V": -0.219, "largest_force_left_eV_per_angstrom": 0.107, "dopants": {"Pb": {"effective_coordination_number": 3.36, "oxygen_bond_angstrom": 2.341, "share_of_its_oxygens_on_Si": 0.21, "share_of_its_oxygens_on_Hf": 0.79}, "Sc": {"effective_coordination_number": 5.65, "oxygen_bond_angstrom": 2.098, "share_of_its_oxygens_on_Si": 0.17, "share_of_its_oxygens_on_Hf": 0.83}}, "Si_O_Si_bridges": 45, "oxygens_on_one_Si": 6, "O_O_bonds": 0}, "structure_from_the_learned_potentials": {"cell_angstrom": [10.5, 10.5, 30.0], "elements": "O O O Si O O Si O O Si Si Si O O Si Si O Si O Si O Si Si Si O O Si O Si O O O Si Si O O Si O O Si O O Si O O O O O O O O O O Si O Si Si O O Si O O O O O O O O Si O O O O O O O Hf Hf Hf Hf Hf Hf O Hf O Hf O O O O Hf O Hf O O O Hf O O Hf O O O O O O Hf Hf O O O O Hf Hf O O O O O O O O O O Hf O O O O O Hf Hf Hf Hf O Hf O Hf O O O O O Hf O Pb Sc O Pb O O O Pb O Pb Pb O Pb O Sc O", "tags": "10010000100000111011110111110010001010000100001011110011000110000111010121122221211111121222112222112211111121212121211121222121221122221212122111111111111111111", "positions_angstrom": [[9.058, 3.409, 16.237], [1.394, 6.51, 7.726], [8.62, 4.161, 5.469], [9.744, 8.03, 11.213], [8.257, 10.079, 9.008], [5.277, 7.773, 5.94], [3.845, 8.242, 6.508], [9.301, 0.424, 6.907], [5.104, 8.602, 10.229], [4.896, 7.31, 9.219], [1.675, 0.043, 9.094], [8.517, 4.153, 8.597], [9.757, 8.275, 7.64], [2.667, 0.768, 8.057], [8.308, 9.803, 10.585], [6.944, 1.992, 11.417], [3.755, 3.72, 14.287], [6.628, 7.547, 6.794], [4.385, 6.084, 10.163], [3.318, 1.182, 11.258], [4.002, 2.075, 10.141], [5.92, 7.28, 13.636], [4.367, 3.67, 6.511], [4.521, 8.895, 11.71], [5.215, 7.424, 15.085], [0.104, 3.577, 11.135], [9.136, 4.17, 11.366], [9.982, 7.538, 12.74], [2.022, 5.938, 6.344], [6.277, 7.185, 8.361], [8.11, 8.191, 10.884], [3.202, 4.806, 6.377], [3.911, 0.792, 7.047], [8.727, 9.536, 7.558], [6.491, 2.476, 9.909], [3.847, 7.892, 8.112], [8.97, 6.484, 13.558], [3.892, 2.138, 6.089], [4.679, 3.568, 8.101], [0.535, 7.675, 8.447], [0.061, 2.708, 6.638], [8.282, 2.827, 11.831], [7.195, 4.681, 6.139], [7.486, 8.92, 6.727], [1.434, 8.998, 8.69], [0.747, 5.16, 5.627], [5.603, 8.688, 12.877], [3.81, 9.864, 6.266], [9.907, 9.697, 11.088], [7.427, 0.413, 11.339], [5.205, 6.078, 12.749], [2.697, 2.201, 12.356], [7.202, 4.192, 7.677], [10.064, 4.243, 6.288], [7.515, 7.208, 13.639], [3.902, 6.16, 11.758], [5.148, 2.332, 9.029], [7.341, 6.294, 6.078], [0.371, 0.977, 8.893], [2.608, 3.706, 13.184], [2.091, 0.314, 10.624], [2.702, 7.331, 5.754], [9.688, 4.899, 7.74], [8.979, 2.593, 8.713], [5.714, 4.137, 5.661], [0.041, 7.273, 9.99], [2.877, 4.964, 12.128], [8.396, 4.796, 10.052], [9.943, 1.676, 7.762], [4.141, 10.46, 11.936], [5.21, 1.019, 8.043], [5.832, 2.257, 12.514], [10.084, 0.799, 24.531], [4.86, 4.005, 18.752], [9.819, 2.062, 19.925], [1.334, 3.192, 22.515], [3.087, 4.61, 22.997], [1.334, 1.947, 24.103], [8.34, 7.192, 24.106], [6.329, 5.536, 18.935], [6.586, 4.611, 22.996], [6.637, 0.178, 19.286], [1.782, 1.358, 19.5], [4.99, 2.957, 20.468], [4.678, 1.356, 19.243], [2.755, 5.726, 19.097], [2.991, 6.447, 17.064], [8.346, 8.441, 22.524], [6.041, 3.927, 16.391], [1.336, 5.72, 22.716], [10.087, 9.856, 23.009], [1.338, 8.441, 22.523], [1.564, 8.38, 20.421], [6.66, 6.499, 17.2], [10.09, 8.488, 24.486], [3.086, 8.49, 24.479], [8.336, 1.945, 24.101], [3.084, 3.242, 24.472], [6.867, 1.919, 20.376], [5.195, 2.388, 17.212], [10.085, 3.241, 24.477], [4.835, 0.471, 22.712], [10.401, 9.633, 20.826], [7.184, 4.599, 14.278], [3.326, 1.414, 17.022], [4.594, 6.702, 18.854], [3.215, 0.03, 18.519], [10.345, 0.351, 19.022], [4.837, 5.724, 22.708], [6.478, 4.37, 20.862], [6.583, 3.241, 24.467], [6.452, 9.592, 20.933], [3.084, 9.858, 23.005], [7.829, 4.988, 16.022], [3.09, 6.047, 24.525], [6.605, 6.98, 20.29], [8.338, 0.468, 22.717], [6.87, 1.406, 17.624], [3.172, 9.605, 20.615], [10.347, 1.044, 17.144], [3.085, 0.801, 24.528], [1.132, 6.949, 19.003], [1.333, 0.469, 22.718], [4.833, 3.198, 22.513], [6.585, 9.859, 23.005], [5.407, 1.579, 15.338], [6.587, 6.048, 24.524], [3.089, 4.067, 20.773], [8.341, 3.192, 22.515], [8.338, 5.721, 22.713], [1.19, 3.116, 20.31], [4.681, 7.605, 16.986], [4.834, 1.947, 24.097], [4.839, 7.194, 24.103], [10.086, 6.046, 24.529], [10.087, 4.607, 23.001], [9.341, 6.143, 15.095], [1.337, 7.193, 24.107], [5.123, 9.314, 18.56], [6.588, 8.49, 24.477], [10.092, 4.394, 20.913], [4.837, 8.446, 22.521], [6.583, 0.801, 24.525], [8.369, 3.401, 20.34], [9.033, 5.26, 12.514], [0.18, 1.877, 12.459], [4.905, 8.123, 20.452], [1.149, 3.514, 13.847], [3.614, 0.401, 14.967], [1.393, 9.479, 18.589], [8.046, 4.512, 18.712], [3.006, 6.953, 20.728], [1.232, 7.844, 16.818], [3.342, 9.187, 16.753], [0.83, 3.191, 16.432], [8.425, 1.292, 15.98], [3.362, 7.724, 11.928], [8.628, 7.822, 20.299], [8.475, 9.968, 18.878], [5.687, 3.341, 14.211], [1.486, 4.169, 18.677]]}, "structure_after_r2SCAN": {"cell_angstrom": [10.5, 10.5, 30.0], "elements": "O O O Si O O Si O O Si Si Si O O Si Si O Si O Si O Si Si Si O O Si O Si O O O Si Si O O Si O O Si O O Si O O O O O O O O O O Si O Si Si O O Si O O O O O O O O Si O O O O O O O Hf Hf Hf Hf Hf Hf O Hf O Hf O O O O Hf O Hf O O O Hf O O Hf O O O O O O Hf Hf O O O O Hf Hf O O O O O O O O O O Hf O O O O O Hf Hf Hf Hf O Hf O Hf O O O O O Hf O Pb Sc O Pb O O O Pb O Pb Pb O Pb O Sc O", "tags": "10010000100000111011110111110010001010000100001011110011000110000111010121122221211111121222112222112211111121212121211121222121221122221212122111111111111111111", "positions_angstrom": [[9.503, 2.934, 15.916], [1.394, 6.51, 7.726], [8.62, 4.161, 5.469], [9.816, 8.021, 11.194], [8.257, 10.079, 9.008], [5.277, 7.773, 5.94], [3.845, 8.242, 6.508], [9.301, 0.424, 6.907], [5.154, 8.543, 10.279], [4.896, 7.31, 9.219], [1.675, 0.043, 9.094], [8.517, 4.153, 8.597], [9.757, 8.275, 7.64], [2.667, 0.768, 8.057], [8.363, 9.784, 10.576], [6.991, 1.954, 11.36], [4.004, 3.569, 14.342], [6.628, 7.547, 6.794], [4.392, 6.046, 10.111], [3.394, 1.1, 11.279], [4.04, 2.027, 10.163], [6.153, 7.114, 13.565], [4.367, 3.67, 6.511], [4.6, 8.791, 11.776], [5.613, 7.056, 15.074], [0.179, 3.445, 11.083], [9.224, 4.075, 11.318], [10.154, 7.5, 12.688], [2.022, 5.938, 6.344], [6.277, 7.185, 8.361], [8.181, 8.172, 10.886], [3.202, 4.806, 6.377], [3.911, 0.792, 7.047], [8.727, 9.536, 7.558], [6.521, 2.465, 9.868], [3.847, 7.892, 8.112], [9.19, 6.395, 13.484], [3.892, 2.138, 6.089], [4.679, 3.568, 8.101], [0.535, 7.675, 8.447], [0.061, 2.708, 6.638], [8.325, 2.778, 11.796], [7.195, 4.681, 6.139], [7.486, 8.92, 6.727], [1.434, 8.998, 8.69], [0.747, 5.16, 5.627], [5.669, 8.585, 12.976], [3.81, 9.864, 6.266], [9.965, 9.689, 11.069], [7.466, 0.374, 11.332], [5.439, 6.004, 12.59], [2.818, 2.096, 12.42], [7.202, 4.192, 7.677], [10.064, 4.243, 6.288], [7.744, 7.129, 13.501], [4.051, 6.059, 11.732], [5.148, 2.332, 9.029], [7.341, 6.294, 6.078], [0.371, 0.977, 8.893], [2.852, 3.593, 13.244], [2.139, 0.29, 10.621], [2.702, 7.331, 5.754], [9.688, 4.899, 7.74], [8.979, 2.593, 8.713], [5.714, 4.137, 5.661], [0.076, 7.244, 9.975], [3.097, 4.835, 12.172], [8.448, 4.772, 10.063], [9.943, 1.676, 7.762], [4.184, 10.347, 11.957], [5.21, 1.019, 8.043], [5.853, 2.172, 12.437], [10.766, 0.129, 24.478], [5.559, 3.324, 18.698], [10.482, 1.437, 19.899], [2.017, 2.522, 22.462], [3.77, 3.94, 22.944], [2.017, 1.277, 24.05], [9.023, 6.522, 24.053], [6.982, 4.886, 18.88], [7.269, 3.941, 22.943], [7.267, -0.464, 19.201], [2.41, 0.708, 19.476], [5.672, 2.305, 20.412], [5.331, 0.69, 19.216], [3.355, 5.116, 19.062], [3.593, 5.858, 17.075], [9.028, 7.771, 22.471], [6.607, 3.325, 16.319], [2.019, 5.05, 22.663], [10.77, 9.186, 22.956], [2.021, 7.771, 22.47], [2.189, 7.762, 20.374], [7.201, 5.905, 17.131], [10.773, 7.818, 24.433], [3.768, 7.82, 24.426], [9.018, 1.275, 24.048], [3.767, 2.572, 24.418], [7.56, 1.29, 20.231], [5.767, 1.766, 17.146], [10.768, 2.571, 24.424], [5.518, -0.199, 22.659], [11.04, 9.016, 20.786], [7.358, 4.388, 14.155], [3.897, 0.821, 17.042], [5.23, 6.017, 18.852], [3.811, -0.578, 18.515], [10.952, -0.253, 18.946], [5.52, 5.054, 22.655], [7.146, 3.722, 20.81], [7.266, 2.571, 24.414], [7.132, 8.944, 20.855], [3.767, 9.188, 22.952], [8.248, 4.546, 15.814], [3.773, 5.377, 24.472], [7.267, 6.321, 20.235], [9.021, -0.202, 22.664], [7.394, 0.671, 17.437], [3.822, 8.962, 20.555], [10.839, 0.577, 17.113], [3.768, 0.131, 24.474], [1.727, 6.33, 18.982], [2.016, -0.201, 22.665], [5.516, 2.528, 22.46], [7.268, 9.189, 22.952], [5.754, 1.157, 15.189], [7.27, 5.378, 24.471], [3.768, 3.422, 20.721], [9.024, 2.522, 22.462], [9.021, 5.051, 22.66], [1.855, 2.475, 20.27], [5.278, 7.039, 17.02], [5.517, 1.277, 24.044], [5.522, 6.524, 24.05], [10.769, 5.376, 24.476], [10.77, 3.937, 22.948], [9.559, 5.958, 14.989], [2.02, 6.523, 24.054], [5.774, 8.63, 18.512], [7.271, 7.82, 24.424], [10.773, 3.763, 20.864], [5.52, 7.776, 22.468], [7.266, 0.131, 24.472], [9.046, 2.791, 20.286], [9.263, 5.17, 12.46], [0.319, 1.897, 12.56], [5.561, 7.456, 20.405], [1.38, 3.5, 13.896], [4.053, -0.198, 14.968], [1.97, 8.866, 18.537], [8.716, 3.891, 18.659], [3.633, 6.336, 20.687], [1.84, 7.236, 16.765], [3.896, 8.605, 16.791], [1.253, 2.741, 16.37], [8.98, 0.73, 15.822], [3.469, 7.597, 12.001], [9.272, 7.237, 20.214], [9.117, 9.35, 18.81], [5.909, 3.044, 14.233], [2.135, 3.526, 18.634]]}, "run_times": ["melt and quench of 2 cells with the learned potential PET-MAD, 64 runs (161 atoms): 2,574 to 8,389 s each on 4 vCPUs (AMD EPYC, Intel Xeon).", "r²SCAN relaxation, 128 runs (161 atoms): 114 to 1,259 s each on 16 vCPUs (AMD EPYC, Intel Xeon).", "HSE06 single point, 4 runs (161 atoms): 429 to 962 s each on 16 vCPUs (AMD EPYC, Intel Xeon)."]}